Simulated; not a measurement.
{"material": "Pt₃Zn on GaSb(001)", "family": "metallic compounds on III–V and II–VI semiconductors", "design": {"semiconductor": "GaSb", "face": "(001)", "contact": "Pt3Zn"}, "name": "Pt₃Zn on GaSb(001)", "semiconductor": "GaSb", "semiconductor_face": "(001)", "contact": "Pt3Zn", "contact_structure": "relaxed from COD 1522607", "contact_space_group": "Pm-3m", "spin": "none, so any magnetic order is left out", "terminating_element": null, "segregated_element": null, "method": "Periodic cells of alternating semiconductor and contact, each with two interfaces and its own orientation of the contact, which takes the strain. The learned potential PET-MAD chose each cell's endings and arrangement. Our DFT code then relaxed all but the semiconductor's middle in r²SCAN (PAW, 480 eV). A barrier joins r²SCAN's Fermi level to the bulk's HSE06 band edges through the electrostatic potential in that middle, with spin–orbit coupling in the valence edge. It and the interface energy are means of the cell's two interfaces. The interface energy is against the bulk semiconductor and the strained contact, whose strain energy is the learned potential's, at the chemical potentials given, which are in the middle of any range that is left free, and against the pure element for any added atoms. That with no reservoir has each cell at the potentials that favour it least, of those that the two crystals allow. A relaxation has settled once its forces are under 0.12 eV/Å and the next step promises under 0.03 eV, or once they are under 0.35 eV/Å and two steps have gained under 0.03 eV.", "check_against_measurements": {"summary": "This method failed its comparison with measurements on such contacts. Against 47 published barriers of cleanly laid contacts on III–V crystals, nearly all pure metals and two on an antimony-covered face, it was 0.30 eV off (root mean square), and 0.19 eV too low on average. The difference between two contacts on one crystal was 0.22 eV off, which is worse than the 0.17 eV of predicting none, though the difference between two semiconductors under one metal did beat that. These compounds, the ordered alloys and interface energies are unchecked. So these values are this method's, and aren't known to be a real contact's.", "properties": {}}, "notes": ["every interface is clean and at 0 K; the search lets the outer 3 to 4 Å of each crystal mix, which for a reactive metal can take up most or all of the contact, as that may be only 11 Å thick", "the search is short and can miss the lowest arrangement, and the barriers have no image lowering or band bending", "the k-mesh is shifted to leave out the zone's centre, so states at a band's very edge aren't sampled; a negative barrier means that the Fermi level lies in the band, and its size is rough", "VASP supplied the band edges' small steps from the k-mesh to the true extrema, and the spin–orbit shift"], "caution": "Some of these results are doubtful; see the notes after them.", "electron_barrier_eV": 0.33, "hole_barrier_eV": 0.21, "hse06_band_gap_eV": 0.54, "interface_energy_J_per_m2": -0.05, "interface_energy_with_no_reservoir_J_per_m2": 0.23, "values_are": "means over the cells", "cells_without_a_result": 0, "barrier_standard_error_eV": 0.14, "barrier_standard_error_is": "from the 0.14 eV by which such a contact's cells usually scatter", "chemical_potentials_against_the_elements_eV": {"Ga": -0.23, "Sb": -0.23, "Pt": -0.24, "Zn": -0.73}, "cells": [{"contact_face": "(100)", "contact_strains_percent": [-0.4, -0.4], "area_angstrom2": 75.2, "formula": "Ga33Pt56Sb30Zn16", "electron_barrier_eV": 0.33, "hole_barrier_eV": 0.21, "interface_energy_J_per_m2": -0.05, "rough_electron_barriers_at_the_semiconductors_upper_and_lower_faces_from_the_field_in_its_middle_eV": [0.4, 0.27], "k_mesh": [4, 4, 1], "largest_force_eV_per_angstrom": 0.089, "relaxation_settled": true, "thickest_mixed_layer_angstrom": 3.4, "contact_atoms": 72, "contact_atoms_over_3.6_angstrom_from_the_semiconductors": 40, "structure_from_the_learned_potential": {"lattice_angstrom": [[8.672, 0.0, 0.0], [0.0, 8.672, 0.0], [-0.799, 4.171, 36.986]], "species": ["Zn", "Zn", "Zn", "Zn", "Zn", "Pt", "Pt", "Pt", "Pt", "Pt", "Ga", "Pt", "Pt", "Ga", "Ga", "Pt", "Pt", "Ga", "Pt", "Pt", "Pt", "Pt", "Pt", "Sb", "Sb", "Sb", "Sb", "Pt", "Pt", "Ga", "Ga", "Ga", "Ga", "Sb", "Sb", "Sb", "Sb", "Ga", "Ga", "Ga", "Ga", "Sb", "Sb", "Sb", "Sb", "Ga", "Ga", "Ga", "Ga", "Sb", "Sb", "Sb", "Sb", "Ga", "Ga", "Ga", "Ga", "Sb", "Sb", "Sb", "Sb", "Ga", "Ga", "Ga", "Ga", "Sb", "Sb", "Sb", "Sb", "Ga", "Ga", "Ga", "Ga", "Sb", "Sb", "Sb", "Sb", "Ga", "Ga", "Sb", "Sb", "Zn", "Ga", "Ga", "Ga", "Pt", "Pt", "Pt", "Pt", "Pt", "Pt", "Pt", "Pt", "Pt", "Pt", "Zn", "Zn", "Zn", "Pt", "Pt", "Pt", "Zn", "Pt", "Zn", "Pt", "Pt", "Pt", "Pt", "Pt", "Pt", "Pt", "Pt", "Pt", "Pt", "Pt", "Zn", "Zn", "Zn", "Zn", "Zn", "Pt", "Pt", "Pt", "Pt", "Pt", "Pt", "Pt", "Pt", "Pt", "Pt", "Pt", "Pt", "Pt", "Pt", "Pt"], "cartesian_positions_angstrom": [[1.584, 0.751, -14.785], [5.165, 2.375, -14.782], [6.611, 7.581, -14.74], [3.384, 5.768, -14.714], [0.032, 3.952, -14.729], [5.912, 4.976, -14.682], [7.729, 1.448, -14.685], [2.664, 3.245, -14.602], [4.01, 8.444, -14.565], [0.525, 6.923, -14.393], [7.67, 5.574, -12.94], [6.75, 3.182, -12.826], [5.896, 0.534, -12.793], [2.47, 7.536, -12.789], [3.518, 1.796, -12.702], [0.893, 2.316, -12.672], [1.856, 5.103, -12.648], [8.339, 0.027, -12.636], [5.028, 6.508, -12.588], [4.128, 3.957, -11.55], [3.93, 8.627, -11.004], [8.457, 4.463, -10.678], [1.161, 0.193, -10.663], [6.552, 6.334, -10.426], [6.4, 2.76, -10.317], [1.936, 2.725, -10.286], [1.657, 6.347, -10.256], [6.804, 0.206, -10.195], [4.128, 6.146, -9.512], [4.263, 3.84, -8.931], [4.79, 0.036, -8.65], [8.552, 0.04, -8.523], [8.588, 4.315, -8.272], [4.343, 6.613, -6.921], [4.323, 2.085, -6.951], [0.004, 6.564, -6.88], [0.004, 2.117, -6.848], [6.504, 2.168, -5.366], [6.504, 6.504, -5.366], [2.168, 2.168, -5.366], [2.168, 6.504, -5.366], [6.504, 4.336, -3.833], [6.504, 8.672, -3.833], [2.168, 4.336, -3.833], [2.168, 8.672, -3.833], [0.0, 0.0, -2.3], [0.0, 4.336, -2.3], [4.336, 0.0, -2.3], [4.336, 4.336, -2.3], [0.0, 2.168, -0.766], [0.0, 6.504, -0.766], [4.336, 2.168, -0.766], [4.336, 6.504, -0.766], [2.168, 6.504, 0.766], [2.168, 2.168, 0.766], [6.504, 6.504, 0.766], [6.504, 2.168, 0.766], [2.168, 8.672, 2.3], [2.168, 4.336, 2.3], [6.504, 8.672, 2.3], [6.504, 4.336, 2.3], [4.336, 4.336, 3.833], [4.336, 0.0, 3.833], [0.0, 4.336, 3.833], [0.0, 0.0, 3.833], [4.336, 6.504, 5.366], [4.336, 2.168, 5.366], [0.0, 6.504, 5.366], [0.0, 2.168, 5.366], [6.542, 2.086, 6.917], [6.453, 6.444, 6.905], [2.127, 2.113, 6.913], [2.209, 6.372, 6.908], [2.222, -0.065, 8.438], [6.553, 4.31, 8.463], [6.636, -0.074, 8.486], [2.225, 4.251, 8.505], [4.438, 3.716, 10.096], [0.148, 7.997, 10.132], [3.914, 6.581, 10.647], [8.362, 2.287, 10.63], [1.034, 4.896, 10.72], [5.446, 0.532, 10.745], [2.563, 1.195, 10.766], [6.923, 5.525, 10.809], [4.313, 2.247, 12.112], [8.624, 6.605, 12.209], [5.111, 4.802, 12.364], [0.768, 0.461, 12.343], [5.967, 7.405, 12.388], [1.716, 3.053, 12.398], [3.372, 8.289, 12.557], [7.786, 3.971, 12.574], [6.867, 1.36, 12.593], [2.515, 5.661, 12.655], [7.692, 8.268, 14.431], [6.012, 3.103, 14.44], [2.534, 1.337, 14.469], [3.454, 3.812, 14.428], [6.875, 5.73, 14.44], [1.537, 7.462, 14.459], [0.784, 4.798, 14.499], [5.086, 0.54, 14.467], [4.295, 6.542, 14.511], [8.691, 2.159, 14.494], [3.378, 8.28, 16.425], [8.582, 6.544, 16.444], [5.137, 4.802, 16.406], [1.677, 3.052, 16.46], [6.874, 1.35, 16.403], [4.274, 2.204, 16.47], [0.785, 0.46, 16.485], [5.99, 7.432, 16.427], [2.523, 5.662, 16.362], [7.748, 3.933, 16.411], [2.512, 1.344, 18.417], [7.74, 8.288, 18.408], [4.277, 6.536, 18.36], [0.801, 4.788, 18.38], [5.995, 3.078, 18.398], [5.158, 0.495, 18.378], [1.671, 7.375, 18.373], [6.863, 5.661, 18.365], [3.39, 3.956, 18.383], [8.581, 2.194, 18.412], [3.411, 8.264, 20.276], [8.621, 6.536, 20.299], [5.12, 4.807, 20.344], [1.606, 3.074, 20.394], [6.88, 1.348, 20.393], [4.218, 2.213, 20.334], [0.802, 0.485, 20.405], [6.026, 7.426, 20.31], [2.549, 5.668, 20.34], [7.709, 3.928, 20.329]]}, "structure_relaxed_in_r2scan": {"lattice_angstrom": [[8.672, 0.0, 0.0], [0.0, 8.672, 0.0], [-0.802, 4.153, 37.0]], "species": ["Zn", "Zn", "Zn", "Zn", "Zn", "Pt", "Pt", "Pt", "Pt", "Pt", "Ga", "Pt", "Pt", "Ga", "Ga", "Pt", "Pt", "Ga", "Pt", "Pt", "Pt", "Pt", "Pt", "Sb", "Sb", "Sb", "Sb", "Pt", "Pt", "Ga", "Ga", "Ga", "Ga", "Sb", "Sb", "Sb", "Sb", "Ga", "Ga", "Ga", "Ga", "Sb", "Sb", "Sb", "Sb", "Ga", "Ga", "Ga", "Ga", "Sb", "Sb", "Sb", "Sb", "Ga", "Ga", "Ga", "Ga", "Sb", "Sb", "Sb", "Sb", "Ga", "Ga", "Ga", "Ga", "Sb", "Sb", "Sb", "Sb", "Ga", "Ga", "Ga", "Ga", "Sb", "Sb", "Sb", "Sb", "Ga", "Ga", "Sb", "Sb", "Zn", "Ga", "Ga", "Ga", "Pt", "Pt", "Pt", "Pt", "Pt", "Pt", "Pt", "Pt", "Pt", "Pt", "Zn", "Zn", "Zn", "Pt", "Pt", "Pt", "Zn", "Pt", "Zn", "Pt", "Pt", "Pt", "Pt", "Pt", "Pt", "Pt", "Pt", "Pt", "Pt", "Pt", "Zn", "Zn", "Zn", "Zn", "Zn", "Pt", "Pt", "Pt", "Pt", "Pt", "Pt", "Pt", "Pt", "Pt", "Pt", "Pt", "Pt", "Pt", "Pt", "Pt"], "cartesian_positions_angstrom": [[1.574, 0.763, -14.819], [5.158, 2.396, -14.827], [6.62, 7.601, -14.774], [3.419, 5.776, -14.748], [0.021, 3.991, -14.758], [5.962, 4.99, -14.705], [7.711, 1.491, -14.704], [2.673, 3.26, -14.58], [4.011, 8.489, -14.571], [0.507, 6.926, -14.369], [7.642, 5.572, -12.913], [6.691, 3.183, -12.833], [5.914, 0.515, -12.79], [2.507, 7.509, -12.838], [3.509, 1.752, -12.71], [0.852, 2.34, -12.714], [1.816, 5.099, -12.677], [8.362, 0.048, -12.659], [5.061, 6.51, -12.598], [4.07, 3.947, -11.574], [3.909, 8.6, -11.015], [8.463, 4.502, -10.644], [1.14, 0.21, -10.65], [6.501, 6.343, -10.394], [6.413, 2.764, -10.325], [1.908, 2.745, -10.33], [1.688, 6.38, -10.29], [6.775, 0.214, -10.195], [4.1, 6.103, -9.471], [4.239, 3.78, -8.972], [4.771, 0.03, -8.661], [8.494, 0.024, -8.524], [8.622, 4.323, -8.241], [4.344, 6.633, -6.914], [4.326, 2.084, -6.956], [0.004, 6.576, -6.867], [0.011, 2.099, -6.844], [6.504, 2.168, -5.366], [6.504, 6.504, -5.366], [2.168, 2.168, -5.366], [2.168, 6.504, -5.366], [6.504, 4.336, -3.833], [6.504, 8.672, -3.833], [2.168, 4.336, -3.833], [2.168, 8.672, -3.833], [0.0, 0.0, -2.3], [0.0, 4.336, -2.3], [4.336, 0.0, -2.3], [4.336, 4.336, -2.3], [0.0, 2.168, -0.766], [0.0, 6.504, -0.766], [4.336, 2.168, -0.766], [4.336, 6.504, -0.766], [2.168, 6.504, 0.766], [2.168, 2.168, 0.766], [6.504, 6.504, 0.766], [6.504, 2.168, 0.766], [2.168, 8.672, 2.3], [2.168, 4.336, 2.3], [6.504, 8.672, 2.3], [6.504, 4.336, 2.3], [4.336, 4.336, 3.833], [4.336, 0.0, 3.833], [0.0, 4.336, 3.833], [0.0, 0.0, 3.833], [4.336, 6.504, 5.366], [4.336, 2.168, 5.366], [0.0, 6.504, 5.366], [0.0, 2.168, 5.366], [6.545, 2.094, 6.906], [6.448, 6.453, 6.89], [2.13, 2.108, 6.913], [2.21, 6.39, 6.891], [2.191, -0.087, 8.42], [6.5, 4.319, 8.43], [6.629, -0.062, 8.461], [2.208, 4.27, 8.476], [4.406, 3.71, 10.078], [0.121, 7.992, 10.123], [3.934, 6.589, 10.726], [8.403, 2.286, 10.651], [1.052, 4.88, 10.726], [5.488, 0.569, 10.74], [2.579, 1.154, 10.805], [6.962, 5.471, 10.807], [4.32, 2.262, 12.104], [8.621, 6.604, 12.2], [5.135, 4.799, 12.372], [0.763, 0.455, 12.364], [5.995, 7.413, 12.368], [1.722, 3.054, 12.449], [3.379, 8.299, 12.654], [7.793, 3.961, 12.617], [6.872, 1.36, 12.616], [2.491, 5.655, 12.674], [7.687, 8.269, 14.477], [6.005, 3.105, 14.484], [2.526, 1.348, 14.53], [3.458, 3.833, 14.439], [6.87, 5.729, 14.451], [1.514, 7.458, 14.467], [0.776, 4.796, 14.55], [5.119, 0.531, 14.48], [4.302, 6.529, 14.539], [8.674, 2.169, 14.514], [3.376, 8.268, 16.422], [8.581, 6.542, 16.464], [5.138, 4.81, 16.439], [1.673, 3.07, 16.485], [6.882, 1.352, 16.444], [4.268, 2.2, 16.467], [0.787, 0.466, 16.5], [5.993, 7.437, 16.447], [2.522, 5.662, 16.384], [7.738, 3.936, 16.451], [2.52, 1.34, 18.408], [7.743, 8.298, 18.403], [4.259, 6.535, 18.36], [0.806, 4.788, 18.4], [6.006, 3.073, 18.403], [5.132, 0.493, 18.38], [1.666, 7.385, 18.389], [6.867, 5.673, 18.386], [3.406, 3.938, 18.4], [8.606, 2.202, 18.438], [3.411, 8.274, 20.286], [8.626, 6.547, 20.306], [5.12, 4.812, 20.347], [1.62, 3.054, 20.422], [6.89, 1.347, 20.366], [4.239, 2.214, 20.342], [0.807, 0.486, 20.418], [6.028, 7.426, 20.281], [2.539, 5.67, 20.333], [7.718, 3.93, 20.357]]}}], "notes_on_the_results": {"notes": ["in its cell the two crystals have mixed, so the interface isn't abrupt: the barrier there is that of the mixed layer found, and not of the contact's own crystal and face, and the interface energy includes the heat of that reaction, as far as this thin cell and short search let it go", "the search could add or remove atoms at the chemical potentials given, as if from a reservoir, and the interface energy includes what that gained; had the two crystals been their only source, with pure elements left over, the same cells would give 0.23 J/m², or less if those elements reacted in turn", "the calculated gap is 0.2 to 0.4 eV narrower than the measured one"]}, "run_times": ["structure search with the learned potential PET-MAD (135 atoms): 661 s on 16 vCPUs (Intel Xeon).", "r²SCAN relaxation in our DFT code (135 atoms): 148 s on 16 vCPUs (AMD EPYC).", "r²SCAN single point in our DFT code (135 atoms): 239 s on 60 vCPUs (AMD EPYC)."]}